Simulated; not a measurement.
{"formula": "CdZnO2", "space_group": "P2_1", "property": "elastic stiffness", "method": {"name": "r²SCAN, from the stresses under strains of about 1% with the atoms relaxed, at 0 K", "program": "dft", "known_error": "In our tests of r²SCAN on semiconductors and insulators without moments, the bulk modulus was typically 6% from the measured one (167 crystals), and the shear modulus 4%, mostly too high (57). The strained cells have tetrahedra with Blöchl's correction."}, "notes": ["The constants are the independent ones, in Voigt's notation, with x along a and y in the plane of a and b.", "The first three moduli are a polycrystal's, as Hill's means of Reuss's and Voigt's bounds, and they give the sound speeds and the Debye temperature. The hydrostatic bulk modulus is a single crystal's, in the limit of zero pressure. The minimum conductivity is Cahill's estimate of what vibrations alone would carry in the same solid fully disordered, at high temperature, and isn't the crystal's.", "An elastically stable crystal can still have unstable vibrations.", "The remaining notes are on the crystal's structure and ground state.", "The gap of an oxide of Zn, Cd, In or tetravalent Sn in r²SCAN is often half the real one."], "caution": "The crystal's structure or ground state is in some doubt; see the notes after the results.", "values": {"bulk_modulus_GPa": 91.6, "shear_modulus_GPa": 23.6, "young_modulus_GPa": 65.1, "poisson_ratio": 0.38, "elastically_stable": true, "elastic_constants_GPa": {"C11": 233, "C12": 76.1, "C13": 92.7, "C22": 213, "C23": 110, "C33": 204, "C44": 40.1, "C55": 5.9, "C66": 28.7, "C15": -30.3, "C25": -15.5, "C35": -15.1, "C46": 0.3}, "density_g_per_cm3": 6.96, "hydrostatic_bulk_modulus_GPa": 49.2, "bulk_modulus_bounds_GPa": [49.2, 134], "shear_modulus_bounds_GPa": [7.5, 39.6], "universal_anisotropy_index": 23, "bulk_over_shear_modulus": 3.89, "young_moduli_along_x_y_z_GPa": [74.8, 141, 133], "linear_compressibilities_along_x_y_z_per_TPa": [12.7, 4.93, 2.79], "longitudinal_sound_speed_km_per_s": 4.2, "transverse_sound_speed_km_per_s": 1.84, "mean_sound_speed_km_per_s": 2.08, "debye_temperature_K": 266, "minimum_lattice_thermal_conductivity_W_per_m_K": 0.81}, "structure": {"cell": {"a": 3.071, "b": 5.364, "c": 6.122, "beta": 96.92}, "sites": [["Cd", "2a", 0.0382, 0, 0.1223], ["Zn", "2a", 0.3167, 0.9695, 0.5982], ["O", "2a", 0.2306, 0.3342, 0.5809], ["O", "2a", 0.459, 0.8204, 0.8863]], "relaxed_in": "r²SCAN", "starting_structure": "a calculated one from the Alexandria database"}, "ground_state": {"method": "r²SCAN", "program": "dft", "energy_above_hull_meV_per_atom": 94, "magnetic_order": "none"}, "notes_on_the_results": {"notes": ["The crystal is so anisotropic that its polycrystal's moduli are only a rough guide. The stiffness against a strain in the proportions ε₁ = 0.1, ε₅ = 1 is so near zero that a small error could make the crystal unstable.", "The remaining notes are on the crystal's structure and ground state.", "Another structure of this formula, one from Alexandria in space group Pna2_1, lies 53 meV per atom below the crystal."]}, "run_times": {"this_property": ["r²SCAN relaxation in a fixed cell for the elastic constants, 8 runs (8 atoms, 3,146 k-points): from 35 s to 1.9 min (both of those: 5 steps) on 16 vCPUs, summing to 8.9 min."]}}